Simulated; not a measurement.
{"film": "fluorosilicate glass (SiOF) with 7% F", "guest": "Rb", "method": "Plane-wave PAW DFT in our DFT code, at Γ, in fixed periodic cells with one added atom of the guest. Many starts were proposed by a learned potential, and r²SCAN found every structure here, with a cutoff of 330 eV, coarse grids and a held total spin. Energies are single points at those structures, with a free spin and the program's search for lower electronic states, in r²SCAN, r²SCAN+rVV10 and PBEsol at 570 eV, and in HSE06 and DD-PBE0 at 510 eV. (The cutoffs are smooth, and the program's warnings quote their upper ends, 10% higher.) Another method may prefer another site, spin or path than r²SCAN's. DD-PBE0 is PBE0 with 1/ε∞ of exact exchange, here 0.48. A full shell with a wide gap was tested for a magnetic state only in r²SCAN. There is no spin–orbit coupling, and no thermal or zero-point term. A cell's highest filled and lowest empty Kohn–Sham levels are given where they lie at the guest, shifted for its images, which can put them outside the gap.", "cells": "The film is modelled by 5 periodic cells, with no surface, which were chosen from 12 for a low energy and a wide gap. Each was built from chosen groups, with no dangling bond, by Wooten, Winer and Weaire's bond switching on our own rough springs, at a chosen 2.1 g/cm³, so its chemistry is assumed, and a deposited film has more defects. The learned potential PET-MAD-S 1.6 then relaxed each, with or without a brief anneal, and kept whichever of 50 or more local disturbances lowered it, and r²SCAN+rVV10 relaxed it to zero stress. This record uses 3 of them.", "check_against_measurements": "We found no measured energy of solution or charge level to check these against. Ten ions' bonds in silica, two silicate glasses and As₂Se₃ were a mean of 3.7% from those in X-ray absorption, and mostly too long, which missed our mark of 3%. The measured ions have compensating charges nearby, which these lack, and six are in a glass of another composition.", "known_errors": "Cells scatter by a median 0.14 eV, and in 10 trials another seed's first search moved the stablest energy by a mean of 0.15 eV (each about 6% of a typical one), and at worst by 0.65 eV. In cells four times as large, 9 energies at charge +1 moved by a mean of 0.02 eV (about 1%), 16 at +2 by 0.10 eV (2%), and 10 at higher charges by 0.25 eV (5%), and at worst by 0.53 eV. About a tenth of charged sites have a potential that is centred away from the guest, and can be further off. VASP's r²SCAN, at the same structures, differed from 21 energies of solution by a mean of 0.04 eV (1.5%). A search twice as hard found a site over 0.1 eV lower for 16 of 81 charges, and ended that much higher for 3. Real films have rarer and deeper sites, and other defects, than a few small cells do, and their density may differ.", "film_alone": {"atoms_in_a_cell": {"Si": 36, "F": 8, "O": 68}, "density_g_per_cm3": 2.2, "r²SCAN_permittivity_at_Γ_as_a_median_of_three_cells": {"static": 3.58, "optical": 2.07}, "gap_at_Γ_eV": {"r²SCAN": 6.57, "r²SCAN+rVV10": 6.45, "PBEsol": 5.86, "HSE06": 7.68, "DD-PBE0": 10.86}}, "definitions": "An energy of solution is that of moving one atom from its own crystal (bcc Rb, relaxed in each semilocal method on a dense mesh), or from the vacuum, to the lowest site found in a cell. Any electrons go to or from the middle of that method's gap. A real contact sets another Fermi level, and each eV higher adds the charge × 1 eV, so a negative energy needn't mean that the metal dissolves. A charge is the whole cell's, and needn't be the guest's oxidation state. Its images are corrected by Kumagai and Oba's scheme. Charges from 0 to +1 were tried. A learned potential relaxed over 100 starts in a cell, in its voids and its bonds, and at each charge r²SCAN relaxed the lowest few and some others. The guest replaces no atom, so a slow reaction with the film could end lower. A charge has values only if r²SCAN leaves no loose electron, hole or spin in the film in at least half of the cells, though the film's own bonds may take up or give a pair of electrons. A level under 0 or over the gap lies in a band. Two of the film's atoms count as bonded up to 0.33 Å over their covalent radii's sum, unless both are Si, Ge, B or P and they share two or more N, O or C neighbours. A bond is listed as broken or made only if their distance also changes by over 0.5 Å, and a metal's contacts with metals, Si or Ge aren't listed.", "stablest_charge_at_mid-gap": {"r²SCAN": "+1", "r²SCAN+rVV10": "+1", "PBEsol": "+1", "HSE06": "+1", "DD-PBE0": "+1"}, "its_mean_energy_of_solution_eV": {"from_its_crystal": {"r²SCAN": -2.66, "r²SCAN+rVV10": -2.88, "PBEsol": -2.39}, "from_the_free_atom": {"r²SCAN": -3.4, "r²SCAN+rVV10": -3.71, "PBEsol": -3.22, "HSE06": -3.47, "DD-PBE0": -3.93}}, "references'_moments_μB": {"the_free_atom": 1.0}, "methods_agree_on": {"the_sign_from_its_crystal": true, "the_sign_from_the_free_atom": true}, "by_charge": {"+1": {"mean_from_its_crystal_eV": {"r²SCAN": -2.66, "r²SCAN+rVV10": -2.88, "PBEsol": -2.39}, "mean_from_the_free_atom_eV": {"r²SCAN": -3.4, "r²SCAN+rVV10": -3.71, "PBEsol": -3.22, "HSE06": -3.47, "DD-PBE0": -3.93}, "r²SCAN_lowest_sites": {"cell 1": {"from_its_crystal_eV": -2.74, "charge_correction_in_that_eV": 0.51, "film's_bonds_changed": "none", "neighbours_Å": "F 2.77, F 2.87, O 2.97, O 3.16, O 3.20", "guest's_Bader_charge_e": 0.94, "cell's_moment_μB": 0, "atoms_within_3.6_Å_of_the_guest_xyz": "F -0.15 2.68 -0.68; F 0.37 0.28 -2.83; O -0.69 -2.86 -0.35; O -2.43 0.15 2.02; O -2.10 -1.40 -1.97; O -1.06 -1.97 2.65; O 3.04 1.27 -1.11"}, "cell 2": {"from_its_crystal_eV": -2.72, "charge_correction_in_that_eV": 0.52, "film's_bonds_changed": "none", "neighbours_Å": "F 2.84, F 2.91, O 2.97, O 3.01, O 3.25, O 3.32, O 3.42", "guest's_Bader_charge_e": 0.94, "cell's_moment_μB": 0, "atoms_within_3.6_Å_of_the_guest_xyz": "F 2.13 -1.75 0.68; F 0.20 -1.27 2.61; O -1.44 2.21 1.37; O -1.26 -2.72 -0.29; O -0.30 -1.94 -2.59; O -3.31 0.04 0.21; O 0.38 3.40 -0.11"}, "cell 3": {"from_its_crystal_eV": -2.52, "charge_correction_in_that_eV": 0.52, "film's_bonds_changed": "none", "neighbours_Å": "O 3.10, O 3.10, F 3.18, O 3.24, F 3.25, O 3.32", "guest's_Bader_charge_e": 0.95, "cell's_moment_μB": 0, "atoms_within_3.6_Å_of_the_guest_xyz": "O -2.20 -1.36 1.70; O 1.97 -1.81 -1.56; F -0.05 -2.63 1.78; O 0.11 -0.96 -3.09; F -1.34 2.37 -1.77; O 1.88 2.58 0.91; O -3.28 0.85 -1.21"}}}}, "charges_with_no_value": {"0": "In r²SCAN an electron lies in the film, away from the guest, in most or all of the cells."}, "run_times": ["the guest's starting places, by geometry alone, 3 runs: 12 to 13 s each on 4 vCPUs (Intel Xeon).", "relaxations with a learned potential, and not DFT, 12 runs (113 atoms): 5 to 45 s each on one shared H100.", "relaxations at each charge, in r²SCAN at the searches' cutoff, in our DFT code, 3 runs (113 atoms): 606 to 1,455 s each on 8 vCPUs (Intel Xeon).", "single points in r²SCAN, then r²SCAN+rVV10, then PBEsol, with the search for lower states, in our DFT code, 6 runs (112 to 113 atoms): 63 to 326 s each on 8 vCPUs (AMD EPYC, AMD EPYC 9755, Intel Xeon).", "single points in HSE06, then DD-PBE0, with the search for lower states, in our DFT code, 3 runs (112 atoms): 13 to 17 s each on one H200.", "single points in HSE06, then DD-PBE0, with the search for lower states, in our DFT code, 3 runs (113 atoms): 15 to 24 s each on one H100.", "relaxations of the film with the guest taken out, in r²SCAN at the searches' cutoff, in our DFT code, 3 runs (112 atoms): 32 to 135 s each on 4 vCPUs (AMD EPYC, AMD EPYC 9755, Intel Xeon).", "the free atom in r²SCAN, in our DFT code (1 atoms): 24 s on 8 vCPUs (AMD EPYC).", "the free atom in r²SCAN+rVV10, in our DFT code (1 atoms): 31 s on 8 vCPUs (AMD EPYC).", "the free atom in PBEsol, in our DFT code (1 atoms): 10 s on 8 vCPUs (AMD EPYC).", "the free atom in HSE06, in our DFT code (1 atoms): 27 s on 8 vCPUs (AMD EPYC).", "the free atom in DD-PBE0, in our DFT code (1 atoms): 239 s on 8 vCPUs (Intel Xeon).", "the guest's own crystal, relaxed in r²SCAN, in our DFT code (1 atoms): 12 s on 8 vCPUs (AMD EPYC).", "the guest's own crystal, relaxed in r²SCAN+rVV10, in our DFT code (1 atoms): 15 s on 8 vCPUs (AMD EPYC).", "the guest's own crystal, relaxed in PBEsol, in our DFT code (1 atoms): 9 s on 8 vCPUs (AMD EPYC)."]}